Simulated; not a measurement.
{"step": "CH3C(CH2)NCH2* → CH3C(CH2)NCH* + H*", "face": "NiSi(010)", "about": "Part of a network of reactions for the thermal atomic layer deposition of NiSi on itself. The slab was cut from the crystal at rev-vdW-DF2's lattice (a = 5.156, b = 3.364, c = 5.600 Å), and is 6.7 Å thick, with its lowest 40% of atoms held and Ni and Si outermost. In rev-vdW-DF2 its surface energy is 16% above that of the lowest face that was tried, (111), at chemical potentials midway between those of the film's equilibria with its two neighbouring solids. In rev-vdW-DF2's tests of this slab with Cl, CO and an adatom, a finer k-mesh than the energies' moved an energy of adsorption by up to 0.01 eV (0.9%), a wider cell (where the site was the same) by 0.05 eV (3.9%), and more held layers by 0.03 eV (2.3%), where the percentages are of those energies' mean size. Large adsorbates in the wide cell also shift the top atoms sideways, by up to 0.5 Å, which those tests don't cover. ", "method": "Plane-wave PAW DFT in our DFT code. rev-vdW-DF2 made the structures and vibrations, from starts that learned potentials proposed, and r²SCAN+rVV10, optB88-vdW and RPBE are single points on those structures. optB88-vdW is close kin to rev-vdW-DF2, so their agreement shows little, and RPBE has no dispersion, so it binds large fragments too weakly. A star marks what is adsorbed. Each fragment is alone in its cell on a clean face, where a film that grows is crowded and rough. Energies are electronic, with no zero-point energy unless they say so. The slab is Ni40Si40, with its lowest 32 atoms held, in a cell of 1.16 nm² by 25 Å, with a dipole correction. Its k-mesh is 2×2 shifted for structures and 3×3 shifted for energies, which are extrapolated from a Gaussian smearing of 0.2 eV. Each energy had a search for lower electronic states. rev-vdW-DF2's also tested for a magnet, and the other methods have spin only where it found one. Wavenumbers are with the slab held still, so by the reduced mass the stretch of a bond to one of its atoms is too low, by up to about half where that atom is much the lighter. Reactants and products are each at their lowest found, and apart, from runs that aren't among those timed here. Free molecules and solids were relaxed in rev-vdW-DF2 too, in cells and meshes of their own, and each method has one cutoff for them and the slab. Atoms count as bonded within 1.22 times the sum of their covalent radii plus 0.1 Å, and hollows of different stacking aren't told apart.", "search": "The learned potential PET-MAD began 18 scans and 40 guesses with the bonds half made, and refined the lowest, which it also tried at 24 other places. Another learned potential climbed from 32 copies of the lowest tops. DFT tried 4 of the lowest paths, and a lower one may exist. Moves between sites and conformers are taken to be faster than the step. One calculator jumped between all these structures, which is the likely cause of any warning on its trajectory's energy.", "known_errors": ["Against 15 barriers of small molecules on Ru, Rh, Ir and NiAl, derived from measurements (three are those of functionals that match molecular beams, one of them RPBE), the mean absolute error was 0.41 eV (46% of the mean size) in rev-vdW-DF2, 0.50 (55%) in r²SCAN+rVV10, 0.35 (39%) in optB88-vdW and 0.16 (18%) in RPBE. On average rev-vdW-DF2 put the 7 from the gas 0.56 eV (77%) too low, the 5 splittings on the surface 0.29 eV (31%) too low and the 3 recombinations 0.28 eV (22%) too high. In rev-vdW-DF2, 29 differences between them of over 0.2 eV (0.87 on average) were 58% off, and 86% had the right sign. So rev-vdW-DF2 missed our pass mark (0.2 eV and 25%, with differences under 50% off and 85% right in sign). RPBE met it. Trends between faces are barely tested. No measured case had a halogen, a precursor or a large ligand, or was on Mo or a silicide.", "A random 162 steps were searched again on PET-MAD alone, about three times as hard and from another seed. In rev-vdW-DF2 its top was over 0.1 eV lower (about 14% of a typical barrier) in 24, and that much higher in 11. Only 10 of the lower ones were converged saddles that lead to the products, and those were at most 0.5 eV lower.", "As a test of the program alone, VASP made r²SCAN+rVV10 single points on the same structures for 1099 steps of smaller fragments without spin. Its barriers differed from our DFT code's by a mean 0.004 eV (0.6% of their mean size), and by at most 0.03."], "outcome": "The top is a saddle that was converged on DFT's forces, with a negative curvature along its mode. DFT relaxations from its two sides gave the structures before and after it. Those could stop at 0.05 eV/Å, so either may be a shelf and no true minimum.", "top_above_the_reactants_eV": {"rev-vdW-DF2": 1.48, "r²SCAN+rVV10": 1.54, "optB88-vdW": 1.55, "RPBE": 1.61, "range": "0.13 eV, 8% of their mean size (0.07 eV without RPBE)"}, "top_above_the_free_molecule_eV": {"rev-vdW-DF2": -1.99, "r²SCAN+rVV10": -2.47, "optB88-vdW": -1.88, "RPBE": -0.53, "range": "1.94 eV, 113% of their mean size (0.59 eV without RPBE)", "signs": "agree"}, "reaction_energy_eV": {"rev-vdW-DF2": 0.58, "r²SCAN+rVV10": 0.51, "optB88-vdW": 0.59, "RPBE": 0.69, "range": "0.18 eV, 30% of their mean size (0.08 eV without RPBE)", "signs": "agree"}, "rates": {"about": "By transition-state theory, at kT/h over the highest in free energy of the top and the two sides, with no tunnelling, diffusion or count of equivalent paths. Where two fragments meet, a constant is per site, and is to be multiplied by both coverages. The adsorbate's atoms vibrate harmonically on a rigid slab, with imaginary modes and those under 50 cm⁻¹ raised to that, which understates the entropy of what is loosely bound.", "°C": [200, 300, 400], "forward": {"rev-vdW-DF2_zero_point_change_to_the_top_eV": -0.17, "rev-vdW-DF2_prefactor_over_the_top_at_300_°C_per_s": "7.0e+12", "log10_rate_constant_per_s": {"rev-vdW-DF2": [-1.2, 1.3, 3.1], "r²SCAN+rVV10": [-1.9, 0.8, 2.6], "optB88-vdW": [-2.0, 0.6, 2.5], "RPBE": [-2.6, 0.2, 2.1], "range": [1.4, 1.1, 1.0], "range_without_RPBE": [0.8, 0.7, 0.6]}}, "backward": {"rev-vdW-DF2_zero_point_change_to_the_top_eV": -0.04, "rev-vdW-DF2_prefactor_over_the_top_at_300_°C_per_s": "1.2e+13", "log10_rate_constant_per_s": {"rev-vdW-DF2": [3.8, 5.5, 6.6], "r²SCAN+rVV10": [2.5, 4.4, 5.7], "optB88-vdW": [3.2, 5.0, 6.2], "RPBE": [3.6, 5.3, 6.5], "range": [1.3, 1.1, 0.9], "range_without_RPBE": [1.3, 1.1, 0.9]}}, "from_the_gas": {"about": "Of an ideal gas that is trapped at every collision, and then either leaves or takes this step, on 15 sites a nm².", "collisions_per_site_and_s_at_10_Pa": [9700.0, 8800.0, 8100.0], "log10_chance_per_collision": {"rev-vdW-DF2": [0.0, 0.0, 0.0], "r²SCAN+rVV10": [0.0, 0.0, 0.0], "optB88-vdW": [0.0, 0.0, 0.0], "RPBE": [-0.2, -1.0, -1.6], "range": [0.2, 1.0, 1.6], "range_without_RPBE": [0.0, 0.0, 0.0]}}}, "in_rev-vdW-DF2": {"apart": {"CH3C(CH2)NCH2*": "C to 1 Si (×2); N to 1 Si", "CH3C(CH2)NCH*": "C to 1 Ni and 1 Si; N to 1 Si; C to 1 Si", "H*": "H to 1 Si"}, "along_the_path": {"before": {"eV_against_the_top_on_the_structures_mesh": -1.39, "parting_C1–H3_Å": 1.1, "bonded": "C to 1 Si (×2); N to 1 Si"}, "top": {"eV_against_the_top_on_the_structures_mesh": 0.0, "parting_C1–H3_Å": 1.8, "bonded": "C to 1 Ni and 1 Si; H to 1 Ni; N to 1 Si; C to 1 Si"}, "after": {"eV_against_the_top_on_the_structures_mesh": -0.41, "parting_C1–H3_Å": 2.94, "bonded": "C to 1 Ni and 1 Si; H to 1 Ni and 1 Si; N to 1 Si; C to 1 Si"}}, "at_the_top": {"bonds_to_the_slab_Å": {"C1–Si(s)": [1.89], "C1–Ni(s)": [2.14], "H3–Ni(s)": [1.49], "N4–Si(s)": [1.89], "C6–Si(s)": [2.01]}, "own_bonds_Å": {"C1–N4": 1.44, "N4–C5": 1.33, "C5–C6": 1.47, "C5–C9": 1.49}, "bader_charge_e": -1.64, "bader_charges_e": {"C1": -0.41, "N4": -1.4, "C5": 0.53, "C6": -0.54, "C9": 0.01}, "work_function_eV": {"clean": 5.01, "with_it": 4.04}, "d_band_centre_of_the_bonded_atoms_when_clean_eV": -1.77, "largest_move_of_a_slab_atom_Å": 0.13, "wavenumbers_cm-1": "744i 101 139 156 218 282 305 355 388 437 500 534 548 698 722 830 922 939 989 1008 1036 1101 1212 1269 1337 1386 1410 1428 1445 1916 2855 2901 2986 3020 3031 3059", "structure_Å": "C1 0.00 0.00 1.45; H2 0.23 -0.36 2.46; H3 1.76 0.37 1.50; N4 -0.80 1.20 1.43; C5 -0.48 2.24 2.19; C6 -0.91 3.59 1.82; H7 -0.64 4.33 2.58; H8 -1.99 3.70 1.58; C9 0.53 2.09 3.28; H10 1.52 1.86 2.84; H11 0.27 1.26 3.95; H12 0.61 3.01 3.86; Si(s) -0.01 -1.22 0.01; Ni(s) 1.53 0.46 0.03; Si(s) -1.94 1.39 -0.06; Si(s) 0.04 3.99 0.10"}}, "notes": ["No barrier was sought between the gas and its adsorbed state."], "run_times": ["a search for a fragment's poses with the learned potential PET-MAD (92 atoms): 662 s on 16 vCPUs (AMD EPYC).", "a search for a step's saddles with the learned potential PET-MAD (92 atoms): 1,206 s on 16 vCPUs (Intel Xeon).", "rev-vdW-DF2 search for a saddle and its ends in our DFT code, with the learned potential PET-MAD choosing the steps, 2 runs (92 atoms): 552 to 1,314 s each on 16 vCPUs (AMD EPYC, Intel Xeon).", "rev-vdW-DF2 relaxation of a slab in our DFT code (80 atoms): 40 s on 16 vCPUs (Intel Xeon).", "rev-vdW-DF2 single point on a slab in our DFT code, with a search for lower electronic states, 3 runs (80 to 92 atoms): 38 to 1,133 s each on 16 vCPUs (Intel Xeon).", "r²SCAN+rVV10 single point on a slab in our DFT code, with a search for lower electronic states, 2 runs (80 to 92 atoms): 464 to 477 s each on 16 vCPUs (Intel Xeon).", "optB88-vdW single point on a slab in our DFT code, with a search for lower electronic states, 2 runs (80 to 92 atoms): 35 to 95 s each on 16 vCPUs (AMD EPYC, Intel Xeon).", "RPBE single point on a slab in our DFT code, with a search for lower electronic states, 2 runs (80 to 92 atoms): 28 to 55 s each on 16 vCPUs (AMD EPYC).", "searches for saddles and their ends with a learned potential, and not DFT (92 atoms): 29 s on one shared H100.", "rev-vdW-DF2 force constants of an adsorbate by finite differences in our DFT code, 2 runs (92 atoms): 612 to 1,145 s each on 16 vCPUs (AMD EPYC, Intel Xeon)."]}